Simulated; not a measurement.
{"formula": "Ca2TeO5", "space_group": "C2/c", "property": "band gap under pressure", "method": {"name": "r²SCAN, from cells of slightly less and more volume with the shape and atoms relaxed, at 0 K", "program": "dft", "known_error": "In our tests of r²SCAN on nine mostly stiff crystals without moments, the gap's dE/d ln V was on average 1.0 eV from the measured one and its dE/dP 7 meV per GPa, though a soft crystal's error per GPa can be many times that."}, "notes": ["The slopes leave out spin–orbit coupling, which can change them.", "The remaining notes are on the crystal's structure and ground state.", "The gap in r²SCAN is typically 20 to 30% too narrow, by our tests."], "values": {"gap_slope_with_pressure_meV_per_GPa": 50.4, "gap_slope_with_log_volume_eV": -6.04, "least_direct_gap_slope_with_log_volume_eV": -6.38, "hydrostatic_bulk_modulus_GPa": 120}, "structure": {"cell": {"a": 11.067, "b": 5.427, "c": 7.504, "beta": 109.69}, "sites": [["Ca", "8f", 0.173, 0.4729, 0.3352], ["Te", "4a", 0, 0, 0], ["O", "4e", 0, 0.1249, 0.25], ["O", "8f", 0.1311, 0.2331, 0.0279], ["O", "8f", 0.1338, 0.2392, 0.6007]], "relaxed_in": "r²SCAN", "starting_structure": "a calculated one from the Alexandria database"}, "ground_state": {"method": "r²SCAN", "program": "dft", "energy_above_hull_meV_per_atom": 8, "band_gap_eV": 3.12, "band_gap_with_spin_orbit_eV": 3.13, "magnetic_order": "none"}, "notes_on_the_results": {"notes": ["With 2% less and more volume (steps of 0.02 in ln V), and the shape and atoms relaxed, the pressure changes by +2.51 and −2.28 GPa, which is a bulk modulus of 120 GPa. Each 1% of volume changes a by 0.37%, b by 0.35% and c by 0.28%, and the angles too.", "The r²SCAN gap changes by +123 meV when squeezed and by −119 meV when stretched, so dE/d ln V is −6.04 eV and dE/dP is 50.4 meV per GPa.", "The least direct gap changes by +130 meV when squeezed and by −126 meV when stretched, so its dE/d ln V is −6.38 eV and its dE/dP is 53.3 meV per GPa.", "The remaining notes are on the crystal's structure and ground state.", "Another structure of this formula, one built by analogy with a form of Ca₂UO₅, in space group P2_1/c, lies 6 meV per atom below the crystal."]}, "run_times": {"this_property": ["r²SCAN relaxation in a fixed cell, 7 runs (16 atoms, 200 k-points): from 11 s (2 steps) to 26 s (4 steps) on 16 vCPUs, summing to 1.8 min.", "r²SCAN single point with band energies, 3 runs (16 atoms, 50 k-points, bands at 60 k-points): 5 to 9 s each on 16 vCPUs (AMD EPYC), summing to 23 s.", "Together these used 35 vCPU-minutes."]}}